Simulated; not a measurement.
{"formula": "La3N2", "space_group": "R-3m", "property": "electric field gradients and quadrupole couplings", "method": {"name": "r²SCAN+rVV10", "program": "dft", "known_error": "In our tests on 74 crystals, 83 quadrupole couplings of various elements lay typically 10% from the measured ones, and within 25% four times in five, though small ones can be far off."}, "notes": ["The gradients are for atoms at rest. Vzz is the tensor's principal value of largest size. A coupling is the size of eQVzz/h, for the isotope's tabulated quadrupole moment Q (Stone, IAEA, INDC(NDS)-0833, 2021). A site's number counts its element's sites in the structure's order."], "caution": "Some of these results are doubtful; see the notes after them.", "values": {"sites": {"La1": {"Vzz_1e21_V_per_m2": -4.83, "asymmetry": 0.0, "isotope": "139La", "quadrupole_coupling_size_MHz": 24.1, "highest_NQR_line_MHz": 5.15}, "La2": {"Vzz_1e21_V_per_m2": -9.67, "asymmetry": 0.0, "isotope": "139La", "quadrupole_coupling_size_MHz": 48.2, "highest_NQR_line_MHz": 10.3}, "N": {"Vzz_1e21_V_per_m2": 0.43, "asymmetry": 0.0, "Vzz_axis": "along c", "isotope": "14N", "quadrupole_coupling_size_MHz": 0.21, "highest_NQR_line_MHz": 0.158}}}, "structure": {"cell": {"a": 3.68, "c": 29.122}, "sites": [["La", "3a", 0, 0, 0], ["La", "6c", 0, 0, 0.2329], ["N", "6c", 0, 0, 0.3902]], "relaxed_in": "r²SCAN+rVV10", "starting_structure": "a calculated one from the Alexandria database"}, "ground_state": {"method": "r²SCAN+rVV10", "program": "dft", "energy_above_hull_meV_per_atom": 9, "magnetic_order": "none"}, "notes_on_the_results": {"notes": ["By Löwdin's projections, N's p orbital along the axis of Vzz holds 1.35 electrons, and the two across it 1.36 each on average. These counts move charge from anions to cations, so they compare only between sites with like neighbours, and to about 0.03 electron. In our tests an imbalance of under 0.2 electron followed the gradient poorly.", "At La1 and La2, a coarser mesh of k-points may change the gradient by up to a quarter, or by 0.04 × 10²¹ V/m² where it is small.", "The remaining notes are on the crystal's structure and ground state.", "Another structure of this formula, one from OQMD in space group P-3m1, lies 5 meV per atom below the crystal."]}, "run_times": {"this_property": ["r²SCAN+rVV10 single point with electric field gradients, 2 runs (5 atoms): 7 s (2,000 k-points) and 12 s (4,624 k-points) on 16 vCPUs (AMD EPYC).", "r²SCAN+rVV10 single point (5 atoms, 784 k-points): 14 s on 4 vCPUs (AMD EPYC).", "Together these used 6.0 vCPU-minutes."]}}